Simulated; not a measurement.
{"material": "amorphous Sc₀.₈Si₀.₂O₀.₉₇N₀.₄₂ on GaN", "family": "amorphous insulators on GaN and silicon carbide", "design": {"channel": "GaN", "host": "Sc", "guest": "Si", "share": 0.2, "nitrogen": 0.3}, "what": "one cell of amorphous Sc₀.₈Si₀.₂O₀.₉₇N₀.₄₂", "formula": "Sc37N19O45Si9", "method": "Quenched from the melt with the learned potential PET-MAD, which also gave the vibrations, and relaxed with its cell in r²SCAN (our DFT code). The gap with vibrations is from one snapshot, so its difference from the gap at rest is noisy. A gap is at Γ. It passes over one filled level for every 20 anions, and up to as many empty ones that are spread over fewer than ten atoms. The optical permittivity is from r²SCAN in VASP.", "check_against_measurements": {"summary": "Barriers for holes were compared with 18 photoemission values from three groups, mostly of simple oxides on GaN. A change of insulator within one group's values was 0.63 eV off, against 1.03 eV for predicting no change, but among the metal oxides alone it was hardly better than predicting no change. Barriers for electrons failed the same check (1.6 eV off, no better than no change), and oxynitrides, the interface's own dipole and the other properties are unchecked.", "properties": {"barrier for holes": {"bar": "missed, with an error in a change of 0.63 eV, where 0.5 was allowed and predicting no change gives 1.03", "least_change_taken_as_resolved": "0.65 eV"}}, "failed": {"barrier for electrons": "an error in a change of 1.63 eV, against a bar of 0.50 and 1.60 for predicting no change"}}, "known_limit": "Against 12 measured cases on GaN and SiC, ten of this method's conduction edges were within about 0.8 eV, as often high as low. MgO's was about 3 eV too low, and that of an oxide of Al and Ti 1.5 eV too high. So a change in the barrier for electrons between insulators was no better than predicting none.", "caveats": ["By our own rule, a cell is partly crystallised if its cations' strongest Bragg peak is over half a perfect crystal's. Glassy ones have 0.15 to 0.4 of it, and some lie between.", "The hybrid's gaps of these glasses can miss those of real films by about 2 eV either way. Silica's is 9.9 eV against a measured 8.9 (Afanas'ev and Stesmans, 2000), and MgO's barriers on GaN are 2.3 eV for holes and 0.1 for electrons, against a measured 1.2 and 2.8 (Supardan and colleagues, 2019)."], "quench_ps": 14.1, "partly_crystallised": false, "gap_ev": {"r2scan": 3.594, "hse06": 4.544, "dielectric_dependent_pbe0": 5.002, "dielectric_dependent_pbe0_with_vibrations": 4.887}, "cations": {"Sc": {"anions_around": 5.865, "median_bond_angstrom": 2.158}, "Si": {"anions_around": 4.0, "median_bond_angstrom": 1.684}}, "largest_force_left_ev_angstrom": 0.021, "structure_from_learned_potential": {"lattice_angstrom": [[11.1, 0.0, 0.0], [0.0, 11.1, 0.0], [0.0, 0.0, 11.1]], "sites_fractional": [["O", 0.4983, 0.7518, 0.9053], ["Sc", 0.2798, 0.0647, 0.3678], ["O", 0.0889, 0.8194, 0.3001], ["N", 0.3601, 0.7024, 0.5055], ["N", 0.8956, 0.6187, 0.1154], ["Sc", 0.409, 0.9353, 0.8558], ["Sc", 0.2541, 0.1887, 0.8788], ["Sc", 0.7216, 0.9902, 0.1314], ["Sc", 0.4485, 0.1712, 0.6485], ["O", 0.6084, 0.2851, 0.6665], ["Sc", 0.7533, 0.5638, 0.2196], ["O", 0.5675, 0.2782, 0.9563], ["N", 0.4878, 0.3451, 0.2235], ["O", 0.1551, 0.373, 0.5414], ["O", 0.0853, 0.2382, 0.7874], ["Si", 0.4348, 0.5765, 0.4701], ["Sc", 0.7582, 0.5309, 0.7376], ["N", 0.3618, 0.2933, 0.7644], ["Si", 0.5619, 0.385, 0.5665], ["O", 0.2398, 0.0552, 0.1832], ["Sc", 0.9162, 0.7561, 0.9826], ["Sc", 0.0784, 0.2155, 0.476], ["Sc", 0.6549, 0.3182, 0.1262], ["O", 0.6615, 0.6956, 0.6573], ["N", 0.2222, 0.8993, 0.5475], ["N", 0.4192, 0.086, 0.9973], ["O", 0.1139, 0.6142, 0.4174], ["Sc", 0.9759, 0.2281, 0.9637], ["N", 0.9587, 0.8743, 0.8291], ["O", 0.8544, 0.4012, 0.8221], ["Si", 0.9811, 0.1589, 0.7149], ["Sc", 0.0073, 0.6514, 0.2585], ["O", 0.6892, 0.4836, 0.0564], ["O", 0.8509, 0.2893, 0.0789], ["O", 0.5361, 0.0757, 0.7931], ["Sc", 0.4658, 0.5378, 0.2064], ["N", 0.2635, 0.2719, 0.3216], ["Sc", 0.7426, 0.1604, 0.6054], ["N", 0.9245, 0.2481, 0.6066], ["O", 0.685, 0.4572, 0.5323], ["Sc", 0.1257, 0.9312, 0.9191], ["O", 0.8561, 0.6071, 0.3669], ["O", 0.4523, 0.8557, 0.6706], ["O", 0.582, 0.0705, 0.5385], ["Sc", 0.1631, 0.4366, 0.3608], ["Sc", 0.8676, 0.4719, 0.9926], ["Sc", 0.8588, 0.2174, 0.2571], ["Sc", 0.9974, 0.4044, 0.7097], ["N", 0.2591, 0.0181, 0.7828], ["O", 0.9589, 0.8065, 0.5803], ["O", 0.3644, 0.7011, 0.1968], ["Sc", 0.349, 0.2168, 0.1537], ["O", 0.1873, 0.6409, 0.9421], ["Sc", 0.7909, 0.9747, 0.8598], ["Sc", 0.5854, 0.1602, 0.3703], ["N", 0.4641, 0.5008, 0.6005], ["O", 0.6768, 0.0715, 0.9742], ["Si", 0.9334, 0.91, 0.6829], ["Si", 0.5479, 0.1337, 0.9317], ["O", 0.0416, 0.4004, 0.9746], ["O", 0.4419, 0.102, 0.2773], ["O", 0.2614, 0.1313, 0.5616], ["O", 0.5886, 0.5328, 0.8361], ["Sc", 0.0676, 0.9923, 0.1854], ["Sc", 0.5401, 0.7935, 0.3048], ["O", 0.762, 0.8477, 0.0002], ["N", 0.1302, 0.5446, 0.7114], ["O", 0.604, 0.6643, 0.1645], ["O", 0.7604, 0.2124, 0.4349], ["O", 0.362, 0.8898, 0.3257], ["Sc", 0.5011, 0.6527, 0.7352], ["O", 0.3004, 0.8731, 0.9944], ["Sc", 0.0317, 0.6335, 0.5759], ["Sc", 0.3542, 0.7021, 0.0156], ["O", 0.0481, 0.8547, 0.0618], ["O", 0.9903, 0.3274, 0.3585], ["Si", 0.2191, 0.6233, 0.799], ["O", 0.0987, 0.0962, 0.9899], ["O", 0.8868, 0.1331, 0.8278], ["O", 0.7586, 0.3898, 0.2769], ["Si", 0.2007, 0.0206, 0.6425], ["Sc", 0.6306, 0.8956, 0.5866], ["O", 0.3943, 0.5225, 0.038], ["N", 0.0814, 0.0641, 0.3695], ["Sc", 0.7204, 0.6582, 0.4858], ["N", 0.7898, 0.9721, 0.6693], ["Sc", 0.1872, 0.4712, 0.0412], ["O", 0.5677, 0.9103, 0.1719], ["O", 0.5568, 0.6069, 0.3859], ["O", 0.2824, 0.3154, 0.0114], ["O", 0.8948, 0.0514, 0.176], ["O", 0.3475, 0.5482, 0.8027], ["Sc", 0.8445, 0.3969, 0.4572], ["Sc", 0.6514, 0.6598, 0.9799], ["Sc", 0.2592, 0.7397, 0.3435], ["Sc", 0.2871, 0.4242, 0.6561], ["O", 0.2637, 0.7537, 0.7405], ["Sc", 0.0546, 0.9115, 0.4534], ["N", 0.8965, 0.5216, 0.6038], ["Si", 0.3967, 0.3449, 0.3524], ["O", 0.135, 0.5276, 0.2002], ["N", 0.4797, 0.2914, 0.4734], ["O", 0.8105, 0.6288, 0.8845], ["Si", 0.3249, 0.8057, 0.6084], ["Sc", 0.3927, 0.9603, 0.1464], ["O", 0.6846, 0.1538, 0.2134], ["N", 0.041, 0.0306, 0.6462], ["Sc", 0.4499, 0.4092, 0.8943], ["N", 0.6683, 0.8243, 0.429], ["N", 0.352, 0.4954, 0.3689]]}, "structure_after_r2scan": {"lattice_angstrom": [[10.962, -0.091, 0.106], [-0.091, 11.188, 0.084], [0.106, 0.084, 11.106]], "sites_fractional": [["O", 0.4948, 0.7495, 0.9018], ["Sc", 0.282, 0.0636, 0.369], ["O", 0.0905, 0.821, 0.3006], ["N", 0.3591, 0.7005, 0.5086], ["N", 0.9002, 0.6142, 0.1122], ["Sc", 0.413, 0.9347, 0.8545], ["Sc", 0.2542, 0.1852, 0.882], ["Sc", 0.7254, 0.9964, 0.1304], ["Sc", 0.4474, 0.1688, 0.65], ["O", 0.6107, 0.285, 0.6626], ["Sc", 0.7521, 0.5642, 0.2156], ["O", 0.568, 0.2791, 0.9554], ["N", 0.4855, 0.3477, 0.2237], ["O", 0.1501, 0.372, 0.5457], ["O", 0.0894, 0.2368, 0.7892], ["Si", 0.4331, 0.5758, 0.4719], ["Sc", 0.7599, 0.5359, 0.7379], ["N", 0.3646, 0.2914, 0.7639], ["Si", 0.5609, 0.3849, 0.5655], ["O", 0.2416, 0.0575, 0.187], ["Sc", 0.9125, 0.7569, 0.9831], ["Sc", 0.0772, 0.2132, 0.4773], ["Sc", 0.6532, 0.3176, 0.1238], ["O", 0.6602, 0.6972, 0.6521], ["N", 0.2224, 0.8978, 0.5474], ["N", 0.4177, 0.0872, 0.995], ["O", 0.1144, 0.6143, 0.4162], ["Sc", 0.9705, 0.2094, 0.9843], ["N", 0.9585, 0.8713, 0.8299], ["O", 0.8552, 0.4091, 0.8203], ["Si", 0.9845, 0.1558, 0.7223], ["Sc", 0.0106, 0.6507, 0.2538], ["O", 0.685, 0.4838, 0.0565], ["O", 0.8398, 0.2967, 0.0774], ["O", 0.5439, 0.0767, 0.7931], ["Sc", 0.4631, 0.5393, 0.2075], ["N", 0.26, 0.2706, 0.3247], ["Sc", 0.7437, 0.1613, 0.6046], ["N", 0.9245, 0.2404, 0.6124], ["O", 0.6824, 0.4617, 0.5261], ["Sc", 0.1271, 0.9274, 0.9184], ["O", 0.8553, 0.6033, 0.3625], ["O", 0.4534, 0.856, 0.6684], ["O", 0.5822, 0.0684, 0.5379], ["Sc", 0.1602, 0.4369, 0.3632], ["Sc", 0.8705, 0.4661, 0.9916], ["Sc", 0.8592, 0.2274, 0.2579], ["Sc", 0.9951, 0.3999, 0.7017], ["N", 0.2663, 0.0175, 0.7786], ["O", 0.957, 0.8055, 0.5831], ["O", 0.3633, 0.7024, 0.2005], ["Sc", 0.3493, 0.22, 0.156], ["O", 0.1839, 0.6377, 0.9438], ["Sc", 0.7862, 0.9739, 0.8611], ["Sc", 0.5862, 0.1607, 0.3743], ["N", 0.4631, 0.4989, 0.601], ["O", 0.6778, 0.0767, 0.9768], ["Si", 0.9336, 0.9087, 0.6849], ["Si", 0.5497, 0.1362, 0.9303], ["O", 0.0415, 0.3828, 0.9866], ["O", 0.4436, 0.1047, 0.2773], ["O", 0.2625, 0.1295, 0.558], ["O", 0.5859, 0.5318, 0.8333], ["Sc", 0.0699, 0.9955, 0.1823], ["Sc", 0.5407, 0.7946, 0.3001], ["O", 0.7666, 0.8575, 0.0078], ["N", 0.1258, 0.5424, 0.7139], ["O", 0.6042, 0.6663, 0.1623], ["O", 0.7613, 0.2187, 0.435], ["O", 0.364, 0.8916, 0.3259], ["Sc", 0.4981, 0.6507, 0.7331], ["O", 0.3007, 0.8735, 0.995], ["Sc", 0.0346, 0.6356, 0.5777], ["Sc", 0.3494, 0.703, 0.0186], ["O", 0.0451, 0.8551, 0.0645], ["O", 0.9908, 0.329, 0.3599], ["Si", 0.2162, 0.6194, 0.8007], ["O", 0.1111, 0.0899, 0.989], ["O", 0.8908, 0.1269, 0.8384], ["O", 0.7598, 0.3918, 0.2747], ["Si", 0.2021, 0.0183, 0.6416], ["Sc", 0.6332, 0.895, 0.5836], ["O", 0.3969, 0.5277, 0.0389], ["N", 0.072, 0.0635, 0.3689], ["Sc", 0.7196, 0.6598, 0.4816], ["N", 0.7904, 0.9712, 0.6705], ["Sc", 0.1852, 0.4665, 0.0414], ["O", 0.5689, 0.9149, 0.1687], ["O", 0.5552, 0.6114, 0.3848], ["O", 0.2906, 0.3175, 0.0084], ["O", 0.911, 0.083, 0.1462], ["O", 0.3429, 0.5423, 0.8041], ["Sc", 0.8423, 0.4073, 0.4488], ["Sc", 0.6426, 0.6495, 0.9764], ["Sc", 0.2588, 0.7425, 0.3471], ["Sc", 0.2844, 0.4201, 0.6591], ["O", 0.2632, 0.7496, 0.7413], ["Sc", 0.0514, 0.9096, 0.4519], ["N", 0.8963, 0.5224, 0.5986], ["Si", 0.3949, 0.3442, 0.3553], ["O", 0.1376, 0.5255, 0.2003], ["N", 0.478, 0.2909, 0.4751], ["O", 0.8046, 0.6337, 0.8846], ["Si", 0.3249, 0.8047, 0.6088], ["Sc", 0.3937, 0.9638, 0.1443], ["O", 0.6886, 0.1533, 0.2184], ["N", 0.0429, 0.0295, 0.6505], ["Sc", 0.446, 0.4063, 0.8971], ["N", 0.6722, 0.8265, 0.423], ["N", 0.3516, 0.4928, 0.3731]]}, "run_times": ["r²SCAN and HSE06 on the channel's crystal in our DFT code (4 atoms): 11 s on 16 vCPUs (Intel Xeon).", "melt, quench and vibrations of the glass with PET-MAD, 6 runs (110 atoms): 1,286 to 1,954 s each on 4 vCPUs (AMD EPYC, Intel Xeon).", "r²SCAN relaxation of the glass in our DFT code, 6 runs (110 atoms): 197 to 553 s each on 16 vCPUs (Intel Xeon).", "levels of the glass in our DFT code, once with HSE06 and twice with dielectric-dependent PBE0, 6 runs (110 atoms): 325 to 717 s each on 16 vCPUs (Intel Xeon).", "melt and quench of the insulator on the channel with PET-MAD, 10 runs (295 atoms): 1,172 to 1,788 s each on 16 vCPUs (AMD EPYC).", "r²SCAN relaxation of the stack in our DFT code, 10 runs (385 atoms): 402 to 968 s each on 16 vCPUs (Intel Xeon)."]}